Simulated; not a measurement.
{"what": "The least recoil energy that knocks O off a surface, as in sputtering and in the ion step of plasma atomic layer etching", "surface": "bare cubic TaN(100), then modified (N replaced by O: 6 in the cell, or 7.8 per nm²)", "kick": "It's given to the O atom, along the outward normal.", "series": "Other records change the material, its ending, the modifier, its coverage, the kicked atoms or the angle.", "method": "Born–Oppenheimer molecular dynamics in plane-wave PAW DFT, with r²SCAN in VASP, a cutoff of 400 eV and no dipole correction. It has a shifted 2×2 mesh, Gaussian smearing of 0.2 eV, whose free energy it follows, and the PAW files N, O and Ta_pv.", "search": "The kicked atoms are given one common velocity, and the rest start still, at 0 K. Velocity Verlet moves them on VASP's forces, with no thermostat and a time step that keeps each move under about 0.1 Å. As bonds stretch, the electrons are solved again from spin-polarised starts, and a lower state is taken. A trial near the threshold then goes back to about where that state became the lower. The energy that it still gains is added to the outward motion of the kicked atoms and their ligands. A trial ends once the leading atom has turned back, or has come clear, with whatever it carries, by 2.5 Å more than the covalent radii's sum and at least 4 Å, or by 0.8 Å less once it's over the whole slab and pulled by under 0.2 eV/Å. One that does neither in 1.6 ps or 700 steps, or that nears the slab's next image, counts as not leaving. One that is clear counts as leaving if it has energy to spare. That is its kinetic energy along the normal, less the binding that remains and the numerical drift of the total energy, of which a hot molecule, or one with atoms that weren't kicked, is charged only its rise's share. The binding comes from the slab and the fragment calculated apart, each neutral and as it stands. Kicks are tried until one that takes it off and one that doesn't lie within 6%. That assumes that a stronger kick never does less, which can fail where the atom runs into others or can take them with it. Where that seemed likely, a weaker kick was tried too.", "limits": "This is one site and one direction, and counts only the first flight. What leaves is taken to be neutral, and the electrons stay in their lowest state that was found. Their total spin is free to change, which a real flight may be too quick for, and would then cost more. There are no vibrations, which would spread the threshold, and no spin–orbit coupling, which would lower it for a heavy open-shell atom. It isn't the ion energy at which sputtering begins, since an ion passes on only part of its energy, and that has to be turned outwards.", "check_against_measurements": "Three thresholds in r²SCAN were checked against electron-beam damage. A threshold's largest part is the energy to free an atom, which was checked by 24 elements' cohesive energies, without zero-point or spin–orbit terms. In r²SCAN those are a mean of 0.36 eV (6%) off, and the differences between elements 0.51 eV (25%), of which 94% have the right sign. The three thresholds meet the marks that were set beforehand, and those differences miss theirs, of 20%. Neither check has a surface of this sort, so it's unchecked.", "slab": "Ta₃₂N₂₆O₆, over 77 Å². The slab was cut from the bulk crystal, with 4 atomic layers. The lowest 2 are held at the bulk's places. The modified layer is the lowest, in r²SCAN+rVV10 in our DFT code, of those that learned potentials proposed after 8,907 trial structures. A plasma leaves a layer that is less ordered, and often thicker. A search found a rearranged form of the unmodified surface that r²SCAN+rVV10 puts 0.93 eV a cell lower, which wasn't used. Its lattice is r²SCAN+rVV10's, from our DFT code. Its free atoms were relaxed in r²SCAN in VASP, to a largest force of 0.03 eV/Å.", "threshold_in_r²SCAN": {"eV": 9.03, "between_eV": [8.879, 9.367], "found": "where the spare energy vanishes, by interpolation", "the_O_leaves_just_above_it_as": "O", "ratio_to_the_frozen_removal_energy": 1.04}, "the_kicked_atoms": {"about": "In r²SCAN, before the kick. Bonds are judged by distance, up to 1.25 times the covalent radii's sum, but none is counted between a compound's cations, and only one for an H on a non-metal. Bader's charges scatter by about 0.1 e between like atoms.", "kicked_mass_Da": 16.0, "depth_of_the_O_under_the_highest_atom_Å": 0.0, "bonds_to_the_rest_Å": {"O–Ta": [1.91, 1.96]}, "Bader_charges_e": {"the_kicked_O": -1.12, "mean_of_the_atoms_that_hold_it": {"Ta": 2.66}}}, "frozen_removal_energy": {"about": "The energy to take the kicked atoms far away with every atom frozen, theirs and the slab's, as single points on the r²SCAN structure. The slab and the free atoms are each neutral, and each the lowest that a few starting spins led to. The other methods start from r²SCAN's electronic states, and only rVV10 has long-range dispersion. Nothing relaxes, so it's more than a desorption energy.", "eV": {"r²SCAN": 8.71, "r²SCAN+rVV10": 8.8, "PBEsol": 9.12, "RPBE": 8.18}, "the_methods": "agree that it costs energy", "spread_eV": 0.94, "spread_%_of_r²SCAN's": 10.8, "moments_in_r²SCAN_μB": {"free O": 2, "the slab that is left": 0.0}}, "trials_in_r²SCAN": [{"kick_eV": 8.879, "outcome": "O comes clear, but would fall back", "after_fs": 97, "steps_calculated": 64, "highest_rise_Å": 3.1, "kinetic_energy_along_the_normal_eV": 0.07, "binding_that_remains_eV": 0.22, "spare_eV": -0.16, "gained_by_changes_of_spin_state_eV": 0.02, "drift_of_the_total_energy_%_of_the_kick": 0.2}, {"kick_eV": 9.367, "outcome": "O leaves", "after_fs": 64, "steps_calculated": 40, "highest_rise_Å": 3.09, "kinetic_energy_along_the_normal_eV": 0.59, "binding_that_remains_eV": 0.19, "spare_eV": 0.37, "gained_by_changes_of_spin_state_eV": 0.03, "drift_of_the_total_energy_%_of_the_kick": 0.3}, {"kick_eV": 12.5, "outcome": "O leaves", "after_fs": 42, "steps_calculated": 39, "highest_rise_Å": 3.47, "kinetic_energy_along_the_normal_eV": 3.66, "binding_that_remains_eV": 0.16, "spare_eV": 3.54, "gained_by_changes_of_spin_state_eV": 0.41, "drift_of_the_total_energy_%_of_the_kick": -0.3}], "the_slowest_flight_that_left": {"about": "In r²SCAN, after the kick of 9.367 eV. The rise, the kinetic energy and the pull are along the normal, for the centre of mass of the kicked atoms with any ligands that hung on them, less any that have broken away. Their moment is that within the PAW spheres, which hold only part of it.", "columns": ["fs", "rise_Å", "kinetic_energy_eV", "the_cell's_potential_energy_eV", "pull_back_eV_per_Å", "moment_μB"], "rows": [[5.24, 0.54, 7.49, 1.88, 5.87, 0.0], [11.57, 1.06, 4.2, 5.08, 6.06, 0.0], [20.23, 1.58, 2.28, 6.94, 2.6, 0.98], [29.6, 2.02, 1.38, 7.82, 1.59, 1.18], [44.1, 2.53, 0.82, 8.37, 0.66, 1.33], [60.89, 3.01, 0.61, 8.57, 0.24, 1.37]], "hardest_pull_eV_per_Å": 6.48, "at_a_rise_of_Å": 0.8, "as_O_comes_clear": {"angle_from_the_normal_deg": 17, "kinetic_energy_of_its_sideways_motion_eV": 0.06, "kinetic_energy_of_the_slab_eV": 0.15, "largest_move_of_an_atom_of_the_slab_Å": 0.09}}, "least_energy_of_a_particle_that_could_give_the_kick": {"about": "By the kinematics of one elastic head-on collision, from the r²SCAN threshold. They hold only for one direct hit from behind the atom, as by an electron that has crossed a thin foil, and aren't thresholds for a plasma's ions.", "an_ion_eV": {"He": 14.1, "Ne": 9.15, "Ar": 11.1, "Kr": 16.8, "Xe": 23.3}, "an_electron_keV": 62.0}, "tests_of_the_method": {"The frozen removal energy in r²SCAN on a shifted 4×4 mesh": {"eV": 8.7, "difference_eV": -0.02, "difference_%": -0.2}}, "structure": {"about": "In Å, with atoms counted from 0.", "cell": [[8.774, 0.0, 0.0], [0.0, 8.774, 0.0], [0.0, 0.0, 22.3]], "symbols": ["Ta", "Ta", "Ta", "Ta", "Ta", "Ta", "Ta", "Ta", "N", "N", "N", "N", "N", "N", "N", "N", "Ta", "Ta", "Ta", "Ta", "Ta", "Ta", "Ta", "Ta", "N", "N", "N", "N", "N", "N", "N", "N", "Ta", "Ta", "N", "Ta", "Ta", "N", "Ta", "Ta", "N", "Ta", "Ta", "N", "Ta", "Ta", "N", "Ta", "Ta", "N", "Ta", "Ta", "N", "Ta", "Ta", "N", "O", "N", "N", "O", "O", "O", "O", "O"], "positions": [[2.194, 4.387, 2.0], [4.387, 6.581, 2.0], [2.194, 0.0, 2.0], [4.387, 2.194, 2.0], [6.581, 4.387, 2.0], [0.0, 6.581, 2.0], [6.581, 0.0, 2.0], [0.0, 2.194, 2.0], [4.387, 4.387, 2.0], [6.581, 6.581, 2.0], [4.387, 0.0, 2.0], [6.581, 2.194, 2.0], [0.0, 4.387, 2.0], [2.194, 6.581, 2.0], [0.0, 0.0, 2.0], [2.194, 2.194, 2.0], [4.387, 4.387, 4.194], [6.581, 6.581, 4.194], [4.387, 0.0, 4.194], [6.581, 2.194, 4.194], [0.0, 4.387, 4.194], [2.194, 6.581, 4.194], [0.0, 0.0, 4.194], [2.194, 2.194, 4.194], [6.581, 4.387, 4.194], [0.0, 6.581, 4.194], [6.581, 0.0, 4.194], [0.0, 2.194, 4.194], [2.194, 4.387, 4.194], [4.387, 6.581, 4.194], [2.194, 0.0, 4.194], [4.387, 2.194, 4.194], [6.481, 4.285, 6.318], [0.08, 6.66, 6.374], [0.975, 5.36, 7.885], [1.594, 3.785, 9.315], [4.562, 4.61, 8.597], [6.769, 4.575, 8.384], [8.707, 2.129, 6.345], [2.297, 4.49, 6.378], [3.167, 3.168, 7.885], [3.64, 1.445, 9.3], [6.804, 2.368, 8.597], [8.982, 2.399, 8.313], [4.32, 6.516, 6.345], [-2.09, 8.877, 6.378], [-1.22, 7.555, 7.885], [-0.747, 5.832, 9.3], [2.417, 6.755, 8.597], [4.595, 6.786, 8.313], [10.868, -0.103, 6.317], [4.467, 2.273, 6.374], [5.362, 0.973, 7.885], [5.981, -0.602, 9.316], [8.949, 0.223, 8.597], [11.156, 0.188, 8.384], [6.703, -2.08, 10.376], [2.967, 5.16, 9.756], [7.355, 0.773, 9.756], [0.114, 4.508, 10.376], [9.505, -1.464, 9.679], [5.118, 2.924, 9.679], [2.316, 2.307, 10.376], [4.502, 0.121, 10.376]], "held_atoms": [0, 1, 2, 3, 4, 5, 6, 7, 8, 9, 10, 11, 12, 13, 14, 15, 16, 17, 18, 19, 20, 21, 22, 23, 24, 25, 26, 27, 28, 29, 30, 31], "kicked_atoms": [56], "direction_of_the_kick": [0, 0, 1], "moves_of_over_0.2_Å_by_the_end_of_the_trial_at_9.367_eV": {"O 56": [0.42, 0.2, 3.09]}}, "run_times": ["r²SCAN relaxation in VASP (64 atoms): 1,139 s on 32 vCPUs (AMD EPYC).", "single point in VASP (r²SCAN), 7 runs (63 to 64 atoms): 170 to 1,372 s each on 32 vCPUs (AMD EPYC, Intel Xeon).", "single points of a free atom or molecule in VASP, in several spin states (r²SCAN) (1 atoms): 37 s on 16 vCPUs (AMD EPYC).", "a leg of a r²SCAN trajectory in VASP, 11 runs (64 atoms): 2,160 to 10,434 s each on 32 vCPUs (AMD EPYC, Intel Xeon).", "single points in VASP (r²SCAN, r²SCAN+rVV10, PBEsol, RPBE), 2 runs (63 to 64 atoms): 538 to 739 s each on 32 vCPUs (AMD EPYC, Intel Xeon).", "single points of a free atom or molecule in VASP, in several spin states (r²SCAN, r²SCAN+rVV10, PBEsol, RPBE) (1 atoms): 45 s on 16 vCPUs (AMD EPYC).", "r²SCAN single point in VASP, with Bader's charges by critic2 (64 atoms): 258 s on 32 vCPUs (AMD EPYC)."]}